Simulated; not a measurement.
{"formula": "MgIrAl2", "space_group": "Cmcm", "property": "plasma frequency and Fermi velocity", "method": {"name": "r²SCAN", "program": "The DFT code and BoltzTraP2 26.3.1", "known_error": "In our tests on 28 metals, its plasma frequencies missed the measured ones by 13% in the median and were mostly too high, most of all in the magnets Fe and FeSn, at 1.7 and 2.6 times the measured."}, "notes": ["BoltzTraP2 interpolated the bands from 1777 irreducible k-points. The sums over the Fermi surface are at 300 K, without spin–orbit coupling. The plasma frequency is Drude's, unscreened. All electrons are taken to have one mean free path λ, which isn't calculated. Correlations that make electrons heavier are left out."], "values": {"plasma_frequency_eV": 5.49, "rms_fermi_velocity_1e5_m_per_s": 7.32, "resistivity_times_mean_free_path_1e-16_ohm_m2": 12.8, "lowest_plasma_frequency_eV": 2.71, "highest_plasma_frequency_eV": 7.12, "resistivity_times_mean_free_path_along_best_axis_1e-16_ohm_m2": 7.78, "resistivity_times_mean_free_path_along_worst_axis_1e-16_ohm_m2": 41.5}, "structure": {"cell": {"a": 3.958, "b": 9.354, "c": 7.329}, "sites": [["Mg", "4c", 0, 0.0591, 0.25], ["Ir", "4c", 0, 0.7736, 0.25], ["Al", "8f", 0, 0.3485, 0.057]], "relaxed_in": "r²SCAN", "starting_structure": "a calculated one from the Alexandria database"}, "ground_state": {"method": "r²SCAN", "program": "dft", "energy_above_hull_meV_per_atom": 58, "magnetic_order": "none"}, "notes_on_the_results": {"notes": ["The plasma frequency is 7.12 eV along c, 5.70 along a and 2.71 along b, with a root mean square of 5.49. On their own k-mesh, these sums have 0.37 states per eV and atom at the Fermi level.", "The resistivity times λ is 7.78 × 10⁻¹⁶ Ω m² along c, 12.3 along a and 41.5 along b, with a harmonic mean of 12.8."]}, "run_times": {"this_property": ["r²SCAN single point with band energies (8 atoms, 400 k-points, bands at 102 k-points): 14 s on 4 vCPUs (AMD EPYC).", "r²SCAN single point with band energies, 6 runs (8 atoms, 400 k-points): from 7 s (bands at 264 k-points) to 16 s (bands at 1,777 k-points) on 16 vCPUs (AMD EPYC), summing to 57 s.", "BoltzTraP2, band interpolation and Boltzmann transport, 4 runs (8 atoms, 5 bands): from 10 s (102 irreducible k-points) to 14 s (1,777 irreducible k-points) on 4 vCPUs (AMD EPYC), summing to 44 s.", "Together these used 19 vCPU-minutes."]}}